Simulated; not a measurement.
{"formula": "Ca4TiN4", "space_group": "P-1", "property": "lattice thermal conductivity", "of": {"temperature_K": 300}, "method": {"name": "the phonons' Boltzmann equation with three-phonon, four-phonon and isotope scattering, and wave-like tunnelling between branches, on forces from r²SCAN", "program": "The DFT code, phono3py 4.13 and FourPhonon 1.3, with our own scripts for the force constants", "known_error": "In our test of r²SCAN near 300 K on 44 crystals that are bonded in three dimensions, it lay typically 13% above single crystals' measured values and 50% above polycrystals', and one in ten was off by a factor of 2."}, "notes": ["The conductivity is a mean over directions, for the perfect lattice as it is at 0 K, whether or not that survives to this temperature.", "The force constants were fitted to the forces in 142 randomly displaced supercells, with Born charges found by perturbation theory with r²SCAN.", "The strongest bonds set the cubic forces' share, which says little of a loosely held atom.", "The carriers' medians are weighted by the heat that each mode carries, and that of the free path needn't be the product of the other two. These medians follow whichever modes still carry the heat, so more scattering can raise them.", "Branches are counted from the lowest at each wavevector.", "The phonons' mesh has 405 wavevectors, and a listed mode's share of the heat is that of all its equivalent wavevectors together. The modes nearest Γ also stand for the longer waves that the mesh misses, so their shares, and those of the lowest frequencies, depend on the mesh.", "Tunnelling between branches is in the conductivity, and is left out of the shares of the heat and of the medians.", "The grains' walls are taken to scatter every phonon. The values by axis within one grain have the bulk crystal's tunnelling.", "An element's sites are numbered in the order in which the structure lists them.", "Wavevectors q are in the reciprocal axes of the conventional cell.", "The remaining notes are on the crystal's structure and ground state.", "The gap in r²SCAN is typically 20 to 30% too narrow, by our tests."], "structure": {"cell": {"a": 5.972, "b": 6.009, "c": 8.957, "alpha": 71.69, "beta": 79.55, "gamma": 67.97}, "sites": [["Ca", "2i", 0.2287, 0.4204, 0.3231], ["Ca", "2i", 0.2358, 0.9543, 0.1063], ["Ca", "2i", 0.2611, 0.7703, 0.5189], ["Ca", "2i", 0.2706, 0.5191, 0.9274], ["Ti", "2i", 0.284, 0.1523, 0.7435], ["N", "2i", 0.0294, 0.2916, 0.8898], ["N", "2i", 0.1186, 0.1674, 0.5718], ["N", "2i", 0.482, 0.3649, 0.696], ["N", "2i", 0.487, 0.824, 0.8639]], "relaxed_in": "r²SCAN", "starting_structure": "a measured one from the Crystallography Open Database"}, "values": {"conductivity_W_per_m_K": 4.7, "conductivity_by_axis_W_per_m_K": {"a": 4.9, "b": 4.5, "c": 4.3}, "principal_conductivities_W_per_m_K": [4.2, 4.4, 5.4], "isotopically_pure_conductivity_W_per_m_K": 4.7, "conductivity_in_100_nm_grains_W_per_m_K": 3.5, "conductivity_by_axis_within_one_100_nm_grain_W_per_m_K": {"a": 3.6, "b": 3.4, "c": 3.4}, "frequency_below_which_heat_is_carried_in_100_nm_grains_cm-1": {"50%": 93, "90%": 260}, "percent_of_heat_by_the_lowest_three_branches_in_100_nm_grains": 56, "lattice_thermal_diffusivity_mm2_per_s": 2.2, "isochoric_heat_capacity_MJ_per_m3_K": 2.13, "heat_carriers": {"median_free_path_nm": 26, "median_speed_km_per_s": 3.8, "median_lifetime_ps": 6.4, "percent_of_heat_capacity_that_carries_half_the_heat": 0.78}, "frequency_below_which_heat_is_carried_cm-1": {"50%": 71, "90%": 231}, "percent_of_heat_by_frequency_cm-1": {"0 to 50": 25, "50 to 100": 40, "100 to 150": 14, "150 to 200": 7, "200 to 250": 6, "250 to 300": 3, "300 to 350": 1, "over 350": 4}, "percent_of_heat_by_branch": {"1": 19, "2": 30, "3": 18, "4": 5, "5": 2, "6": 3, "7 to 54": 22}, "modes_that_carry_the_most_heat": [{"branch": 3, "at": "q = (1/9, 0, 0)", "equivalent_wavevectors": 2, "frequency_cm-1": 52, "speed_km_per_s": 7.7, "lifetime_ps": 24, "percent_of_heat": 4.1}, {"branch": 3, "at": "q = (0, 1/9, 0)", "equivalent_wavevectors": 2, "frequency_cm-1": 49, "speed_km_per_s": 7.0, "lifetime_ps": 17, "percent_of_heat": 2.5}, {"branch": 1, "at": "q = (1/9, 1/9, 0)", "equivalent_wavevectors": 2, "frequency_cm-1": 30, "speed_km_per_s": 4.0, "lifetime_ps": 53, "percent_of_heat": 2.5}, {"branch": 3, "at": "q = (0, 0, 1/5)", "equivalent_wavevectors": 2, "frequency_cm-1": 54, "speed_km_per_s": 6.9, "lifetime_ps": 14, "percent_of_heat": 2.4}, {"branch": 2, "at": "q = (0, 1/9, 0)", "equivalent_wavevectors": 2, "frequency_cm-1": 30, "speed_km_per_s": 4.4, "lifetime_ps": 33, "percent_of_heat": 1.9}, {"branch": 2, "at": "q = (1/9, 1/9, 0)", "equivalent_wavevectors": 2, "frequency_cm-1": 34, "speed_km_per_s": 4.3, "lifetime_ps": 31, "percent_of_heat": 1.8}, {"branch": 2, "at": "q = (1/9, 0, 1/5)", "equivalent_wavevectors": 2, "frequency_cm-1": 42, "speed_km_per_s": 4.2, "lifetime_ps": 31, "percent_of_heat": 1.5}, {"branch": 2, "at": "q = (1/9, 0, 0)", "equivalent_wavevectors": 2, "frequency_cm-1": 27, "speed_km_per_s": 4.1, "lifetime_ps": 29, "percent_of_heat": 1.4}], "heat_capacity_weighted_anharmonic_linewidth_percent_of_frequency": 2.0, "cubic_forces_at_classical_thermal_displacements_percent_of_harmonic": 14, "four_phonon_percent_of_heat_carrying_phonons_scattering": 8, "tunnelling_percent_of_conductivity": 12}, "ground_state": {"method": "r²SCAN", "program": "dft", "energy_above_hull_meV_per_atom": 0, "magnetic_order": "none"}, "notes_on_the_results": {"notes": ["The direction of the lowest principal value lies 24° from c.", "The conductivity would be 9% higher without four-phonon scattering, and 1% lower in the relaxation-time approximation.", "Our own correction for the longest sound waves, which phono3py's mesh samples poorly, gives 13% of the conductivity.", "Tunnelling isn't calculated again for the mean values without four-phonon scattering, with one isotope of each element and in grains, but is held at 0.55 W/(m K).", "By the fitted force constants, the lowest optical mode at Γ is 87 cm⁻¹, with 85% of its kinetic energy on Ca (54% on Ca1 and 25% on Ca3) and 14% on N (11% on N2); and the lowest mode of the waves that double the cell, at q = (0, 0, 1/2), is 57 cm⁻¹, with 73% of its kinetic energy on Ca (25% on Ca1 and 23% on Ca2), 17% on N and 10% on Ti.", "A separate calculation of its harmonic spectrum, by frozen waves, found no imaginary mode at its own wavevectors."]}, "run_times": {"this_property": ["Drawing of randomly displaced supercells: 4 s on 4 vCPUs (AMD EPYC).", "r²SCAN single point, 146 runs: from 9 s (54 atoms, 6 k-points) to 51 s (90 atoms, 6 k-points) on 16 vCPUs (AMD EPYC), summing to 51 min.", "r²SCAN DFPT permittivity and Born charges with their ground state (18 atoms, 60 k-points, further k-points of its own for the field's response): 24 s on 16 vCPUs (AMD EPYC).", "phono3py and FourPhonon, phonon Boltzmann transport with three-phonon scattering and randomly sampled four-phonon processes, after a fit of force constants to given forces (18 atoms, 405 three-phonon q-points): 12 min on 16 vCPUs (Intel Xeon).", "Together these used 17 vCPU-hours."]}}